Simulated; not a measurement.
{"formula": "Mg2TaNbN4", "space_group": "P2/m", "property": "relaxed structure and formation energy", "method": {"name": "r²SCAN", "program": "dft", "known_error": "On compounds other than oxides and halides in our tests, it missed measured formation enthalpies by 0.06 eV per atom and volumes by 1.6% on average. Its competing phases and elements may have used any of our builds. Put on one zero, their energies agreed within 0.13 meV per atom in nine of ten, but about one magnetic run in fifty ended in another state."}, "notes": ["A learned potential took the relaxation's first steps, and DFT finished it. No distortion of lower symmetry was looked for, except any that an order of spins or orbitals brings, so the crystal may be unstable against one.", "The values with spin–orbit coupling rest on a further run, with no atom moved. All the others leave it out.", "The hull is built from a list of measured and predicted phases of these elements, in the same method. Most of those were relaxed by a learned potential and then loosely by DFT, which in a few left the potential's cell as it was.", "In our tests the cohesive energies of 22 transition metals missed by 0.4 eV per atom on average, and a compound carries its elements' errors in proportion.", "The states at the Fermi level are averaged over about 0.1 eV.", "A label such as Mg1 counts that element's sites, in the structure's order.", "The formation energy is relative to hcp Mg, bcc Ta, bcc Nb and N₂ molecules.", "Our list of phases has no other structure of this formula, so none was compared."], "structure": {"cell": {"a": 5.285, "b": 3.049, "c": 5.457, "beta": 108.79}, "sites": [["Mg", "1a", 0, 0, 0], ["Mg", "1e", 0.5, 0.5, 0], ["Ta", "1f", 0, 0.5, 0.5], ["Nb", "1g", 0.5, 0, 0.5], ["N", "2m", 0.2439, 0, 0.7424], ["N", "2n", 0.248, 0.5, 0.255]], "relaxed_in": "r²SCAN", "before_relaxation": {"source": "a calculated one from the Alexandria database", "space_group": "P2/m", "cell": {"a": 5.314, "b": 3.069, "c": 5.509, "beta": 108.8}, "sites": [["Mg", "1a", 0, 0, 0], ["Mg", "1e", 0.5, 0.5, 0], ["Ta", "1f", 0, 0.5, 0.5], ["Nb", "1g", 0.5, 0, 0.5], ["N", "2m", 0.2435, 0, 0.7428], ["N", "2n", 0.2464, 0.5, 0.2536]]}}, "values": {"formation_energy_eV_per_atom": -1.25, "energy_above_hull_meV_per_atom": 105, "cohesive_energy_eV_per_atom": 5.87, "band_gap_eV": 0.0, "states_at_fermi_level_per_eV_per_atom": 0.28, "unenhanced_sommerfeld_coefficient_mJ_per_K2_per_mol_of_atoms": 0.66, "density_g_per_cm3": 7.55, "volume_Å3_per_atom": 10.4, "magnetic_order": "none", "formation_energy_with_spin_orbit_eV_per_atom": -1.248, "band_gap_with_spin_orbit_eV": 0.0, "states_at_fermi_level_with_spin_orbit_per_eV_per_atom": 0.28, "dimensions_of_bonding": 3, "is_polar": false, "nearest_neighbours_Å": {"Ta–N": 2.15, "Nb–N": 2.18, "Mg–N": 2.19}, "neighbours": {"Mg1": "6 N at 2.19 Å [MgN₆ octahedron, angles 87 to 93°]", "Mg2": "6 N at 2.21 Å [MgN₆ octahedron, angles 87 to 93°]", "Ta": "6 N at 2.15 Å, 2 Ta at 3.05 Å and 4 Nb at 3.05 Å [TaN₆ octahedron]", "Nb": "6 N at 2.18 Å, 2 Nb at 3.05 Å and 4 Ta at 3.05 Å [NbN₆ octahedron]", "N1": "2 Ta at 2.15 Å, 1 Nb at 2.18 Å and 3 Mg (1 at 2.19 and 2 at 2.21 Å)", "N2": "1 Ta at 2.15 Å, 2 Nb at 2.18 Å and 3 Mg (2 at 2.19 and 1 at 2.21 Å)"}, "shortest_distances_of_other_pairs_Å": {"Mg–Mg": 3.05, "Mg–Ta": 3.13, "Mg–Nb": 3.13}, "lowest_mixture_of_other_formulas": [{"formula": "Mg2TaN3", "space_group": "C2/m", "share_of_atoms": 0.5, "formation_energy_eV_per_atom": -1.323, "structure_is_by_analogy": true}, {"formula": "MgNb2N3", "space_group": "P6_3/mcm", "share_of_atoms": 0.375, "formation_energy_eV_per_atom": -1.381, "structure_is_from": "our own calculations"}, {"formula": "MgTa2N3", "space_group": "P6_3/mcm", "share_of_atoms": 0.125, "formation_energy_eV_per_atom": -1.404, "structure_is_from": "the Materials Project"}], "energy_above_that_mixture_meV_per_atom": 105}, "notes_on_the_results": {"notes": ["Through its 6 N, Mg1 shares edges with 6 Mg, 4 Ta and 2 Nb, and corners with 6 Nb. Through its 6 N, Mg2 shares edges with 6 Mg, 2 Ta and 4 Nb, and corners with 6 Ta. Through its 6 N, Ta shares edges with 6 Mg, 2 Ta and 4 Nb, and corners with 6 Mg. Through its 6 N, Nb shares edges with 6 Mg, 4 Ta and 2 Nb, and corners with 6 Mg.", "No lower state came from starting with parallel or opposed spins."]}, "run_times": {"relaxation_and_ground_state": ["The learned potential PET-MAD, first guess at the structure, which DFT may not use (8 atoms): 14 s on 4 vCPUs (AMD EPYC).", "r²SCAN single point, 8 runs (8 atoms): from 6 s (384 k-points, light settings) to 12 s (384 k-points, spin-polarised, light settings) on 4 vCPUs, summing to 71 s.", "r²SCAN single point, 5 runs: from 6 s (8 atoms, 1,008 k-points) to 10 s (16 atoms, 210 k-points, spin-polarised, light settings) on 16 vCPUs (AMD EPYC), summing to 41 s.", "r²SCAN relaxation, 2 runs (8 atoms): 9 s (420 k-points, 5 steps) and 10 s (1,008 k-points, 4 steps) on 16 vCPUs (AMD EPYC).", "r²SCAN single point with band energies (8 atoms, 560 k-points, bands at 702 k-points): 9 s on 16 vCPUs (AMD EPYC).", "r²SCAN single point with density of states (8 atoms, 250 k-points, 2,000-point k-mesh for the density of states): 8 s on 16 vCPUs (AMD EPYC).", "r²SCAN+SOC single point with density of states (8 atoms, 250 k-points, 2,000-point k-mesh for the density of states): 23 s on 16 vCPUs (AMD EPYC).", "Together these used 32 vCPU-minutes."]}}